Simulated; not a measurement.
{"formula": "Sr2AuSb2", "space_group": "C2/m", "property": "plasma frequency and Fermi velocity", "method": {"name": "r²SCAN+rVV10", "program": "The DFT code and BoltzTraP2 26.3.1", "known_error": "In our tests on 28 metals, its plasma frequencies missed the measured ones by 13% in the median and were mostly too high, most of all in the magnets Fe and FeSn, at 1.7 and 2.6 times the measured."}, "notes": ["BoltzTraP2 interpolated the bands from 1412 irreducible k-points. The sums over the Fermi surface are at 300 K, without spin–orbit coupling. The plasma frequency is Drude's, unscreened. All electrons are taken to have one mean free path λ, which isn't calculated. Correlations that make electrons heavier are left out."], "caution": "Some of these results are doubtful; see the notes after them.", "structure": {"cell": {"a": 12.096, "b": 4.643, "c": 11.86, "beta": 112.86}, "sites": [["Sr", "4i", 0.0754, 0, 0.3978], ["Sr", "4i", 0.3096, 0, 0.8471], ["Au", "4i", 0.4238, 0, 0.1874], ["Sb", "4i", 0.0651, 0, 0.9227], ["Sb", "4i", 0.3349, 0, 0.366]], "relaxed_in": "r²SCAN+rVV10", "starting_structure": "a calculated one from the Alexandria database"}, "values": {"plasma_frequency_eV": 1.25, "rms_fermi_velocity_1e5_m_per_s": 5.36, "resistivity_times_mean_free_path_1e-16_ohm_m2": 186, "lowest_plasma_frequency_eV": 0.62, "highest_plasma_frequency_eV": 1.67, "resistivity_times_mean_free_path_along_best_axis_1e-16_ohm_m2": 114, "resistivity_times_mean_free_path_along_worst_axis_1e-16_ohm_m2": 589}, "ground_state": {"method": "r²SCAN+rVV10", "program": "dft", "energy_above_hull_meV_per_atom": 79, "magnetic_order": "none"}, "notes_on_the_results": {"notes": ["The plasma frequency is 1.67 eV along b, 1.24 at 16° from c and 0.62 at 16° from the normal to the bc plane, with a root mean square of 1.25. On their own k-mesh, these sums have 0.064 states per eV and atom at the Fermi level.", "The resistivity times λ is 114 × 10⁻¹⁶ Ω m² along b, 178 at 13° from c and 589 at 13° from the normal to the bc plane, with a harmonic mean of 186.", "In this method it has few carriers, whose number rests on a slight overlap of the bands, so these figures are only rough."]}, "run_times": {"this_property": ["r²SCAN+rVV10 single point with band energies, 7 runs (10 atoms, 180 k-points): from 12 s (bands at 69 k-points) to 54 s (bands at 1,412 k-points) on 16 vCPUs, summing to 3.3 min.", "BoltzTraP2, band interpolation and Boltzmann transport, 4 runs (10 atoms): from 3 s (3 bands, 69 irreducible k-points) to 11 s (4 bands, 1,412 irreducible k-points) on 4 vCPUs (AMD EPYC), summing to 22 s.", "Together these used 55 vCPU-minutes."]}}